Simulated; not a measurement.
{"formula": "CsTlSbF5", "space_group": "Cmcm", "property": "electric field gradients and quadrupole couplings", "method": {"name": "r²SCAN", "program": "dft", "known_error": "In our tests on 74 crystals, 83 quadrupole couplings of various elements lay typically 10% from the measured ones, and within 25% four times in five, though small ones can be far off."}, "notes": ["The gradients are for atoms at rest. Vzz is the tensor's principal value of largest size. A coupling is the size of eQVzz/h, for the isotope's tabulated quadrupole moment Q (Stone, IAEA, INDC(NDS)-0833, 2021). A site's number counts its element's sites in the structure's order.", "Spin–orbit coupling is left out, which can move the gradients at and beside Tl and Sb. In our tests it moved some heavy elements' by next to nothing, and Bi's in Bi₂Se₃ by over half.", "We haven't compared a gradient at Tl with measurement, so the known error doesn't cover it.", "The remaining notes are on the crystal's structure and ground state.", "Without spin–orbit coupling, the gap in r²SCAN of a halide of Tl or Pb is typically about 10% too narrow.", "With spin–orbit coupling a gap in r²SCAN is usually too narrow, so it needn't be nearer the real one than the gap without."], "values": {"sites": {"Cs": {"Vzz_1e21_V_per_m2": -3.26, "asymmetry": 0.67, "isotope": "133Cs", "quadrupole_coupling_size_MHz": 0.27, "highest_NQR_line_MHz": 0.055}, "Tl": {"Vzz_1e21_V_per_m2": 1.69, "asymmetry": 0.11}, "Sb": {"Vzz_1e21_V_per_m2": -32.0, "asymmetry": 0.12, "Vzz_axis": "along b (towards a neighbouring F)", "isotope": "121Sb", "quadrupole_coupling_size_MHz": 421, "highest_NQR_line_MHz": 126}, "F1": {"Vzz_1e21_V_per_m2": 13.1, "asymmetry": 0.04}, "F2": {"Vzz_1e21_V_per_m2": 7.44, "asymmetry": 0.26}}}, "structure": {"cell": {"a": 6.412, "b": 14.179, "c": 7.207}, "sites": [["Cs", "4c", 0, 0.0586, 0.25], ["Tl", "4c", 0, 0.7485, 0.25], ["Sb", "4c", 0, 0.4035, 0.25], ["F", "4c", 0, 0.2657, 0.25], ["F", "16h", 0.2333, 0.3765, 0.0552]], "relaxed_in": "r²SCAN", "starting_structure": "a calculated one, made by putting other elements into a structure from the Materials Project or the Crystallography Open Database and relaxing it with the learned potential PET-OMat"}, "ground_state": {"method": "r²SCAN", "program": "dft", "energy_above_hull_meV_per_atom": 16, "magnetic_order": "none"}, "notes_on_the_results": {"notes": ["By Löwdin's projections, Sb's p orbital along the axis of Vzz holds 0.73 electrons, and the two across it 0.45 each on average. These counts move charge from anions to cations, so they compare only between sites with like neighbours, and to about 0.03 electron. In our tests such counts followed large changes of a gradient, but not always those of about 10%."]}, "run_times": {"this_property": ["r²SCAN single point with electric field gradients (16 atoms, 144 k-points): 19 s on 4 vCPUs (Intel Xeon).", "r²SCAN single point (16 atoms, 144 k-points): 48 s on 4 vCPUs (Intel Xeon).", "Together these used 4.5 vCPU-minutes."]}}